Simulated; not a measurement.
{"formula": "HfZr2Al", "space_group": "P4/mmm", "property": "plasma frequency and Fermi velocity", "method": {"name": "r²SCAN", "program": "The DFT code and BoltzTraP2 26.3.1", "known_error": "In our tests on 28 metals, its plasma frequencies missed the measured ones by 13% in the median and were mostly too high, most of all in the magnets Fe and FeSn, at 1.7 and 2.6 times the measured."}, "notes": ["BoltzTraP2 interpolated the bands from 234 irreducible k-points. The sums over the Fermi surface are at 300 K, without spin–orbit coupling. The plasma frequency is Drude's, unscreened. All electrons are taken to have one mean free path λ, which isn't calculated. Correlations that make electrons heavier are left out."], "caution": "The crystal's structure or ground state is in some doubt; see the notes after the results.", "structure": {"cell": {"a": 3.151, "c": 8.562}, "sites": [["Hf", "1a", 0, 0, 0], ["Zr", "2h", 0.5, 0.5, 0.2649], ["Al", "1b", 0, 0, 0.5]], "relaxed_in": "r²SCAN", "starting_structure": "a calculated one from the Alexandria database"}, "values": {"plasma_frequency_eV": 4.61, "rms_fermi_velocity_1e5_m_per_s": 4.26, "resistivity_times_mean_free_path_1e-16_ohm_m2": 10.7, "lowest_plasma_frequency_eV": 4.18, "highest_plasma_frequency_eV": 4.82, "resistivity_times_mean_free_path_along_best_axis_1e-16_ohm_m2": 9.17, "resistivity_times_mean_free_path_along_worst_axis_1e-16_ohm_m2": 16.0}, "ground_state": {"method": "r²SCAN", "program": "dft", "energy_above_hull_meV_per_atom": 96, "magnetic_order": "none"}, "notes_on_the_results": {"notes": ["The plasma frequency is 4.82 eV in the ab plane and 4.18 along c, with a root mean square of 4.61. On their own k-mesh, these sums have 0.96 states per eV and atom at the Fermi level.", "The resistivity times λ is 9.17 × 10⁻¹⁶ Ω m² in the ab plane and 16.0 along c, with a harmonic mean of 10.7.", "The remaining notes are on the crystal's structure and ground state.", "Another structure of this formula, one from Alexandria in space group P4/mmm too but with its atoms arranged differently, lies 73 meV per atom below the crystal."]}, "run_times": {"this_property": ["r²SCAN single point with band energies, 3 runs (4 atoms, 486 k-points): from 10 s (bands at 98 k-points) to 27 s (bands at 320 k-points) on 4 vCPUs (Intel Xeon), summing to 51 s.", "BoltzTraP2, band interpolation and Boltzmann transport, 2 runs (4 atoms, 5 bands): 4 s (98 irreducible k-points) and 4 s (234 irreducible k-points) on 4 vCPUs (AMD EPYC).", "Together these used 3.9 vCPU-minutes."]}}